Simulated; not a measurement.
{"formula": "YCrO4", "space_group": "I4_1/amd", "property": "relaxed structure and ground state", "method": {"name": "vdW-DF2", "program": "VASP 6.6.1", "in_general": "The crystal is relaxed with density functional theory in VASP, a plane-wave PAW code, using vdW-DF2, a nonlocal van der Waals functional, with spin. DFT starts from a learned potential's guess (PET-MAD or PET-OMat) where that lies near the starting structure, and from the starting structure too where the guess goes far. A few collinear magnetic orders are tried wherever a moment survives, and the relaxation keeps the starting symmetry unless such an order lowers it. All this is at 0 K, for perfectly ordered crystals, without zero-point energy, spin–orbit coupling or a Hubbard U. VASP gives the energies, forces and stresses, and our own optimiser moves the atoms and the cell, with the stress corrected for the finite cutoff.", "caveats": ["This functional's exchange is a GGA's, which makes a magnetic insulator's gap far too narrow, or closes it. In our test rev-vdW-DF2 gave NiCl₂ 1.0 eV, where HSE06 gave 4.2.", "The ground state's runs didn't search the filling of the open d or f shell, so a state of lower energy, perhaps with a gap, may have been missed."]}, "notes": ["This functional's exchange is a GGA's, which makes a magnetic insulator's gap far too narrow, or closes it. In our test rev-vdW-DF2 gave NiCl₂ 1.0 eV, where HSE06 gave 4.2."], "values": {"volume_Å3_per_atom": 13.99, "density_g_per_cm3": 4.05, "formation_energy_eV_per_atom": -3.001, "band_gap_eV": 0.0, "magnetic_order": "ferromagnetic", "net_spin_moment_μB_per_formula_unit": 1.0, "largest_atomic_spin_moment_μB": 0.76}, "structure": {"origin_choice": 2, "cell": {"a": 7.243, "c": 6.401}, "sites": [["Y", "4a", 0, 0.75, 0.125], ["Cr", "4b", 0, 0.25, 0.375], ["O", "16h", 0, 0.0663, 0.2022]], "relaxed_in": "vdW-DF2", "starting_structure": "a measured one from the Crystallography Open Database", "before_relaxation": {"space_group": "I4_1/amd", "origin_choice": 2, "cell": {"a": 7.112, "c": 6.251}, "sites": [["Y", "4a", 0, 0.75, 0.125], ["Cr", "4b", 0, 0.25, 0.375], ["O", "16h", 0, 0.068, 0.207]]}}, "measured": ["Measured at an unlisted temperature: a = 7.112 Å and c = 6.251 Å (Comptes Rendus Hebdomadaires des Seances de l'Academie des Sciences 259, 411, 1964; COD 1008143). The relaxed volume is 6.2% larger. In the measured cell, the relaxed fractional coordinates put every atom within 0.04 Å of its measured place."], "notes_on_the_results": {"notes": ["Relaxed YCrO₄: space group I4_1/amd, 12 atoms in the primitive cell, 13.99 Å³ per atom, 4.05 g/cm³", "Neighbours: Y has 8 O (4 at 2.34 and 4 at 2.48 Å) [distorted YO₈ triangular dodecahedron]. Cr has 4 O at 1.73 Å [CrO₄ tetrahedron, angles 101 to 114°]. O has 1 Cr at 1.73 Å and 2 Y at 2.34 and 2.48 Å. The shortest Y–Cr distance is 3.20 Å, Y–Y 3.96 Å and Cr–Cr 3.96 Å.", "Formation energy: −3.001 eV per atom, from hcp Y (space group P6_3/mmc), antiferromagnetic bcc Cr (space group Im-3m) and O₂ molecules.", "Magnetism: ferromagnetic, with a net moment of 1.00 μB per formula unit (μ₀M = 0.139 T). The moments within atomic spheres, whose radii are about 0.4 of each atom's shortest bond and so grow with it, are Cr 0.76 μB.", "This is the lowest state found from 17 collinear starts. On the structure relaxed from parallel spins, rougher runs with fewer k-points give the states these energies in meV per Cr, by the share of Cr–Cr pairs that are opposed: parallel, 0; 1/4 at 3.96 Å, 3/4 at 6.01 Å and half at 6.04 Å, +10.5; 1/4 at 3.96 Å, 1/4 at 6.01 Å and half at 6.04 Å, +11.3; half at 3.96 Å, half at 6.01 Å and half at 6.04 Å, +16.1; all at 3.96 Å, all at 6.01 Å and none at 6.04 Å, +30. With each relaxed and with the full k-points, the best other state of short period lies 12.8 meV per Cr higher. An order that turns over less often, as with two layers up and two down, or unevenly, as with one spin in four, lies closer to parallel spins, at +11.1 meV per Cr with the full k-points, but isn't counted as the best other state. The list leaves out further states, from +16.3 up.", "The Cr ions lie on a symmetry axis with their d level partly filled. Uniform strains that split it led to no clearly lower state, but no run started from a Jahn–Teller distortion that alternates from ion to ion. So vdW-DF2 could have missed a gap that needs such a distortion, or an order of the orbitals or charges.", "Band gap (vdW-DF2): none, so it is a metal. The density of states at the Fermi level, averaged over about 0.1 eV, is 0.72 per eV per atom. Its spin polarisation is 100%, in favour of the majority spin. It is a half-metal: the minority spin has a gap of 2.46 eV, with the Fermi level 2.20 eV above the gap's lower edge."]}, "run_times": {"this_calculation": ["VASP, vdW-DF2 single point, 14 runs (12 atoms): from 39 s (72 k-points, light settings) to 7.5 min (256 k-points, spin-polarised) on 16 vCPUs, summing to 31 min.", "VASP, vdW-DF2 single point, 10 runs (spin-polarised): from 3.5 min (24 atoms, 36 k-points, light settings) to 90 min (48 atoms, 64 k-points) on 32 vCPUs (AMD EPYC), summing to 3.8 h.", "The learned potential PET-OMat, finite-difference Hessian to precondition DFT's relaxation, 4 runs: from 7 s (12 atoms) to 10 s (24 atoms) on 4 vCPUs, summing to 32 s.", "VASP, vdW-DF2 relaxation, 3 runs (12 atoms, spin-polarised): from 16 min (5×5×5 k-mesh, 4 steps) to 34 min (5×5×5 k-mesh, 7 steps) on 16 vCPUs, summing to 74 min.", "VASP, vdW-DF2 relaxation (24 atoms, 128 k-points, spin-polarised, 5 steps): 68 min on 32 vCPUs (AMD EPYC).", "VASP, vdW-DF2 single point with band energies (12 atoms, 256 k-points, bands at 104 k-points, spin-polarised): 11 min on 16 vCPUs (AMD EPYC).", "Together these used 189 vCPU-hours."]}}